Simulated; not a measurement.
{"formula": "Mg0.75Ni0.25S", "space_group": "Fm-3m", "property": "random alloy", "of": {"alloy": "Mg1-xNixS", "x": 0.25}, "method": {"name": "r²SCAN on a special quasirandom cell of 64 atoms, at 0 K and without the entropy of mixing; the gap is HSE06's without spin–orbit coupling, from that cell's highest filled level to its lowest empty one", "program": "The DFT code, and icet 4.0 for the arrangement", "known_error": "In our tests on 44 magnetic insulators of 3d metals, HSE06 missed the measured gap, mostly an edge of absorption, by 0.7 eV on average, and was usually too wide."}, "notes": ["The gap is that of one small arrangement, whose outermost levels may lie on a few atoms, so it can differ in a larger cell.", "The cell's spins were started in the antiferromagnetic order that was found for NiS. No other start was tried, so a lower state may exist, and a real alloy's spins may be disordered. The mixing energy is taken from each end member's own lowest state, which for MgS has no moments.", "Without a U, r²SCAN's gap in a compound with moments on an open d shell can be several times too narrow, or missing.", "HSE06 can hold up the moments of an open d shell, and open a false gap in a compound that is really a metal, or make a real gap far too wide.", "r²SCAN can choose the wrong magnetic order for an end member, or give one to a crystal that really has none.", "The distances are means over each shared site's 6 nearest atoms."], "caution": "Some of these results are doubtful; see the notes after them.", "values": {"band_gap_eV": 2.67, "mixing_energy_meV_per_atom": 39.6, "interaction_parameter_eV_per_shared_site": 0.423, "formation_energy_eV_per_atom": -1.33, "net_spin_moment_μB_per_atom": 0.0, "mean_sizes_of_spin_moments_in_atomic_spheres_μB": {"Ni": 1.46}, "density_g_per_cm3": 3.21, "volume_Å3_per_atom": 16.79, "volume_above_vegards_law_percent": 0.7, "mean_nearest_neighbour_distances_Å": {"Mg–S": 2.58, "Ni–S": 2.5}}, "structure": {"cell": {"a": 5.121}, "sites": [[{"Mg": 0.75, "Ni": 0.25}, "4a", 0, 0, 0], ["S", "4b", 0.5, 0.5, 0.5]], "relaxed_in": "r²SCAN", "starting_structure": "one between the relaxed MgS and NiS, both begun in the structure of MgS, which is a measured one from the Crystallography Open Database"}, "ground_state": {"method": "r²SCAN", "program": "dft", "energy_above_hull_meV_per_atom": 49}, "notes_on_the_results": {"notes": ["By a learned potential, NiS would distort in this structure and gain 1 meV per atom. Its energy and volume leave that out, while the alloy's cell was free to distort, so the mixing energy may be too low, and the departure from Vegard's law may be the distortion's.", "Among measured and predicted phases the hull is of MgS (Fm-3m) and NiS (P6_3/mmc), and lies 9 meV per atom below the end members in this structure, from which the mixing energy is taken.", "The structure is the supercell's average, in MgS's symmetry, and the atoms lie up to 0.17 Å from its sites. A learned potential took the relaxation's first steps, and DFT finished it.", "The formation energy is relative to hcp Mg, ferromagnetic fcc Ni and orthorhombic S₈."]}, "run_times": {"this_property": ["r²SCAN single point, 2 runs (2 atoms): 4 s (6×6×6 k-mesh, spin-polarised) and 5 s (1,024 k-points) on 4 vCPUs (Intel Xeon).", "r²SCAN relaxation (2 atoms, 6×6×6 k-mesh, 4 steps): 3 s on 4 vCPUs (Intel Xeon).", "r²SCAN single point with band energies, 3 runs (2 atoms, 6×6×6 k-mesh): from 3 s (bands at 18 k-points) to 4 s (bands at 68 k-points) on 4 vCPUs (Intel Xeon), summing to 10 s.", "The learned potential PET-OMat, first guess at the structure, which DFT may not use (2 atoms): 7 s on 4 vCPUs (AMD EPYC).", "r²SCAN single point, 12 runs: from 4 s (2 atoms, 13×13×13 k-mesh, light settings) to 14 s (4 atoms, 1,372 k-points, spin-polarised, light settings) on 4 vCPUs (AMD EPYC), summing to 87 s.", "r²SCAN single point (64 atoms, 100 k-points, spin-polarised): 4.6 min on 16 vCPUs (AMD EPYC).", "r²SCAN relaxation, 8 runs (spin-polarised): from 11 s (2 atoms, 15×15×15 k-mesh, 5 steps) to 21 s (2 atoms, 20×20×20 k-mesh, 5 steps) on 4 vCPUs (AMD EPYC), summing to 2.0 min.", "r²SCAN relaxation, 2 runs (spin-polarised, 4 steps): 14 s (4 atoms, 4,000 k-points) and 4.3 min (64 atoms, 45 k-points) on 16 vCPUs (AMD EPYC).", "r²SCAN single point with band energies, 4 runs (spin-polarised): from 6 s (4 atoms, 4,000 k-points, bands at 34 k-points) to 6.8 min (64 atoms, 100 k-points, bands at 36 k-points) on 16 vCPUs (AMD EPYC), summing to 13 min.", "The learned potential PET-OMat, relaxations of the shaken end members, with the choice of their supercell (64 atoms): 1.9 min on 4 vCPUs (AMD EPYC).", "icet and the learned potential PET-OMat, search for a special quasirandom structure, and its relaxation to start DFT from (64 atoms): 25 s on 4 vCPUs (AMD EPYC).", "HSE06 single point (64 atoms, 8 k-points, spin-polarised): 2.5 min on 32 vCPUs (AMD EPYC).", "Together these used 7.5 vCPU-hours.", "Its runs, timed or not, include those on its pure end members."]}}